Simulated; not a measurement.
{"formula": "CaAgSn2Se4", "space_group": "P2/m", "property": "Bader charges", "method": {"name": "r²SCAN+rVV10, with Bader's analysis of the density", "program": "our DFT code", "known_error": "In our tests on over 100 crystals, our DFT code's and VASP's mean charges of an element differed by 0.01 e in the median, and by about 0.3 e at most, in perchlorates, where our DFT code's match a calculation with all the electrons."}, "notes": ["Sites are numbered by element in the order of the structure's list, and are given only where an element's atoms differ by 0.05 e or more.", "A Bader charge is not an oxidation state: in a salt it's usually smaller, and in an alloy it also counts how the atoms share the space.", "Our own script averages the atoms' charges, and gives any maximum of the density on a bond between two like atoms of a non-metal or metalloid to those atoms.", "Electrons between the atoms, as in an electride, count as an atom's unless the density has a maximum there.", "The values leave out spin–orbit coupling."], "structure": {"cell": {"a": 7.087, "b": 4.096, "c": 7.235, "beta": 109.28}, "sites": [["Ag", "1a", 0, 0, 0], ["Ca", "1e", 0.5, 0.5, 0], ["Sn", "1f", 0, 0.5, 0.5], ["Sn", "1g", 0.5, 0, 0.5], ["Se", "2m", 0.2541, 0, 0.7539], ["Se", "2n", 0.2489, 0.5, 0.2468]], "relaxed_in": "r²SCAN+rVV10", "starting_structure": "a calculated one from the Alexandria database"}, "values": {"mean_charges_e": {"Ag": 0.39, "Ca": 1.47, "Sn": 1.02, "Se": -0.97}, "charges_of_unlike_sites_e": {"Se1": -1.05, "Se2": -0.9}, "mean_basin_volumes_Å3": {"Ag": 20.6, "Ca": 13.4, "Sn": 21.6, "Se": 30.3}}, "ground_state": {"method": "r²SCAN+rVV10", "program": "our DFT code", "energy_above_hull_meV_per_atom": 72, "magnetic_order": "none"}, "run_times": {"this_property": ["Our DFT code, r²SCAN+rVV10 single point with Bader charges (8 atoms, 420 k-points): 17 s on 16 vCPUs (Intel Xeon)."]}}